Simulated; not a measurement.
{"formula": "Pd3Bi2As", "space_group": "Cmc2_1", "property": "Bader charges", "method": {"name": "r²SCAN, with Bader's analysis of the density", "program": "our DFT code", "known_error": "In our tests on over 100 crystals, our DFT code's and VASP's mean charges of an element differed by 0.01 e in the median, and by about 0.3 e at most, in perchlorates, where our DFT code's match a calculation with all the electrons."}, "notes": ["A Bader charge is not an oxidation state: in a salt it's usually smaller, and in an alloy it also counts how the atoms share the space.", "Our own script averages the atoms' charges, and gives any maximum of the density on a bond between two like atoms of a non-metal or metalloid to those atoms.", "Electrons between the atoms, as in an electride, count as an atom's unless the density has a maximum there.", "The values leave out spin–orbit coupling."], "structure": {"cell": {"a": 12.307, "b": 6.839, "c": 5.852}, "sites": [["Pd", "4a", 0, 0.0533, 0], ["Pd", "8b", 0.1247, 0.4564, 0.0148], ["Bi", "8b", 0.1749, 0.1633, 0.7006], ["As", "4a", 0, 0.3039, 0.3149]], "relaxed_in": "r²SCAN", "starting_structure": "a calculated one from the Alexandria database"}, "values": {"mean_charges_e": {"Pd": -0.28, "Bi": 0.43, "As": -0.02}, "mean_basin_volumes_Å3": {"Pd": 18.4, "Bi": 25.0, "As": 17.8}}, "ground_state": {"method": "r²SCAN", "program": "our DFT code", "energy_above_hull_meV_per_atom": 10, "magnetic_order": "none"}, "run_times": {"this_property": ["Our DFT code, r²SCAN single point with Bader charges (12 atoms, 360 k-points): 22 s on 16 vCPUs (AMD EPYC)."]}}